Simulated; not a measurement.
{"formula": "TiV8", "space_group": "I4/mmm", "property": "electric field gradients and quadrupole couplings", "method": {"name": "r²SCAN", "program": "dft", "known_error": "In our tests on 74 crystals, none a known magnet or with a U, 83 quadrupole couplings lay typically 10% from the measured ones, but small ones can be far off, and in four salts with nearly degenerate d orbitals Fe's Mössbauer splittings were mostly 1.6 to 3 times too large."}, "notes": ["The gradients are for atoms at rest. Vzz is the tensor's principal value of largest size. A coupling is the size of eQVzz/h, for the isotope's tabulated quadrupole moment Q (Stone, IAEA, INDC(NDS)-0833, 2021). A site's number counts its element's sites in the structure's order."], "caution": "Some of these results are doubtful; see the notes after them.", "values": {"sites": {"Ti": {"Vzz_1e21_V_per_m2": -4.83, "asymmetry": 0.7, "isotope": "49Ti", "quadrupole_coupling_size_MHz": 28.9, "highest_NQR_line_MHz": 5.86}, "V1": {"Vzz_1e21_V_per_m2": -3.76, "asymmetry": 0.38, "Vzz_axis": "along c", "isotope": "51V", "quadrupole_coupling_size_MHz": 4.72, "highest_NQR_line_MHz": 0.997}, "V2": {"Vzz_1e21_V_per_m2": -4.89, "asymmetry": 0.53, "Vzz_axis": "along c", "isotope": "51V", "quadrupole_coupling_size_MHz": 6.14, "highest_NQR_line_MHz": 1.28}}}, "structure": {"cell": {"a": 7.465, "c": 4.484}, "sites": [["Ti", "2a", 0, 0, 0], ["V", "8h", 0.3317, 0.3317, 0], ["V", "8i", 0.3394, 0, 0]], "relaxed_in": "r²SCAN", "starting_structure": "a calculated one from the Alexandria database"}, "ground_state": {"method": "r²SCAN", "program": "dft", "energy_above_hull_meV_per_atom": 107, "magnetic_order": "antiferromagnetic"}, "notes_on_the_results": {"notes": ["By Löwdin's projections, V1's d orbitals hold 4.02 electrons, and dxy + dx²−y² − (dxz + dyz)/2 − dz² is +0.07, with z along the axis of Vzz; V2's d orbitals hold 4.04 electrons, and dxy + dx²−y² − (dxz + dyz)/2 − dz² is +0.10, with z along the axis of Vzz. These counts move charge from anions to cations, so they compare only between sites with like neighbours, and to about 0.03 electron. A positive imbalance makes Vzz more positive, but uneven p orbitals, which aren't counted, often outweigh it.", "At Ti, a coarser mesh of k-points may change the gradient by up to a quarter, or by 0.04 × 10²¹ V/m² where it is small.", "The gradients are those of the magnetic state, whose order, uneven filling of the orbitals or slight distortion can give a site a gradient or an asymmetry that the structure's symmetry forbids. Where it makes a site's atoms differ, the largest is given. Vzz runs from −4.89 to −4.36 at V2. An NQR line leaves out the hyperfine field of that order, which would split it.", "The remaining notes are on the crystal's structure and ground state.", "DFT often gives a metal weak moments that the real one lacks, so this one's may not be real.", "In its magnetic order, a distortion strains the crystal by up to 1.5%, which is averaged out in the structure that is given."]}, "run_times": {"this_property": ["r²SCAN single point with electric field gradients, 2 runs (9 atoms, spin-polarised): 2.9 min (3,456 k-points) and 3.6 min (1,440 k-points) on 16 vCPUs.", "r²SCAN single point (9 atoms, 768 k-points, spin-polarised): 71 s on 16 vCPUs (AMD EPYC).", "Together these used 2.1 vCPU-hours."]}}